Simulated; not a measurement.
{"formula": "K5ReO6", "space_group": "C2/m", "property": "orbital make-up of the electronic states", "method": {"name": "r²SCAN, with Löwdin's projections of the states", "program": "our DFT code", "known_error": "In our tests on 61 crystals, our DFT code and VASP agreed within 0.05 eV on a centre and 1 point on a share nine times in ten, but another choice of orbitals often changes a share by 10 to 60% of itself, and typically moves a centre by 0.1 eV, or by 0.3 for an early metal's d and 0.7 for a metal's p."}, "notes": ["Our DFT code projects the states on free atoms' orbitals, made orthogonal by Löwdin's method, and our own script averages over energy, so counts and shares are approximate.", "A shell's centre is the mean energy of the middle 80% of its filled states, over all its element's atoms, and its marks are the means around their 10% and 90% points. Its count includes its share of the bonds, so a formally empty shell has one too.", "What a shell has below the lowest energy that is counted, as in the 2s bands of N, O and F, is left out, so its count can be short.", "Energies are from the valence-band top, and states are counted down to −12 eV, or −17 for K 3p. A shell may have gaps between its marks, so its centre is a mean and needn't be a level. Weight in a distant band can pull a mark far out, and the centre too.", "The shares of the highest filled and the lowest empty state are means over any states that are degenerate with them. Those within 0.3 eV can differ, since a flatter band nearby can outweigh that state.", "The rest of the states lies in shells that aren't named, such as most elements' outer s, or in no orbital, as between the atoms. Most metals' empty p shells aren't projected on, so their neighbours' counts and shares take in part of that weight.", "These states are calculated without spin–orbit coupling, which would split Re 5d.", "The remaining notes are on the crystal's structure and ground state.", "The gap in r²SCAN is typically 20 to 30% too narrow, by our tests."], "values": {"filled_shells": {"K 3p": {"electrons_per_atom": 6.0, "centre_eV": -12.28, "lower_mark_eV": -12.8, "upper_mark_eV": -11.8}, "Re 5d": {"electrons_per_atom": 3.8, "centre_eV": -4.21, "lower_mark_eV": -4.5, "upper_mark_eV": -4.0}, "O 2p": {"electrons_per_atom": 5.0, "centre_eV": -1.57, "lower_mark_eV": -4.3, "upper_mark_eV": -0.1}}, "shares_within_0.3_eV_of_the_valence_band_top_percent": {"O 2p": 97, "the rest": 3}, "shares_within_0.3_eV_of_the_conduction_band_bottom_percent": {"Re 5d": 51, "O 2p": 38, "the rest": 11}, "shares_of_the_highest_filled_state_percent": {"O 2p": 98, "the rest": 2}, "shares_of_the_lowest_empty_state_percent": {"Re 5d": 51, "O 2p": 32, "the rest": 17}}, "structure": {"cell": {"a": 6.337, "b": 10.846, "c": 6.166, "beta": 110.65}, "sites": [["K", "2a", 0, 0, 0], ["K", "4g", 0, 0.3322, 0], ["K", "4h", 0, 0.1662, 0.5], ["Re", "2d", 0, 0.5, 0.5], ["O", "4i", 0.3195, 0, 0.6875], ["O", "8j", 0.1868, 0.3763, 0.6921]], "relaxed_in": "r²SCAN", "starting_structure": "a calculated one, made by putting other elements into a structure from the Materials Project or the Crystallography Open Database and relaxing it with the learned potential PET-OMat"}, "ground_state": {"method": "r²SCAN", "program": "our DFT code", "energy_above_hull_meV_per_atom": 0, "magnetic_order": "none"}, "notes_on_the_results": {"notes": ["The highest energy at which K 3p holds most of the states is −11.66 eV, and the next band begins 7.05 eV above that."]}, "run_times": {"this_property": ["Our DFT code, r²SCAN single point with density of states (12 atoms, 5×5×5 k-mesh, 1,210-point k-mesh for the density of states): 34 s on 16 vCPUs (Intel Xeon)."]}}